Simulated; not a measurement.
{"formula": "KCuMgSe2", "space_group": "P2/c", "property": "refractive index and optical absorption", "method": {"name": "r²SCAN+rVV10 by independent particles, moved to HSE06's gap, without excitons, local fields, phonons or spin–orbit coupling", "program": "dft", "known_error": "In our tests on 54 crystals with direct gaps over 1.2 eV, it missed the refractive index measured below the gap by 3% on average, while Abbe numbers were about a quarter too high, and absorption near the edge was often only half the measured."}, "notes": ["The onsets share the error of HSE06's gap. In our tests on 80 compounds of Cu or Ag, HSE06 missed the measured gap by 0.35 eV on average, and was usually too narrow.", "The remaining notes are on the crystal's structure and ground state.", "r²SCAN+rVV10 puts Cu's and Ag's filled d levels too high, so such a compound's gap is typically 0.6 to 1.1 eV too narrow, and can close."], "structure": {"cell": {"a": 7.58, "b": 5.686, "c": 6.321, "beta": 112.09}, "sites": [["K", "2e", 0, 0.2693, 0.25], ["Cu", "2b", 0.5, 0.5, 0], ["Mg", "2f", 0.5, 0.9998, 0.25], ["Se", "4g", 0.2697, 0.2239, 0.8959]], "relaxed_in": "r²SCAN+rVV10", "starting_structure": "a calculated one from the Alexandria database"}, "values": {"refractive_index_at_long_wavelengths": 2.15, "electronic_permittivity": 4.63, "refractive_index_at_589_nm": 2.25, "refractive_index_at_589_nm_by_polarisation": {"at 26° from a": 2.24, "at 48° from c": 2.26, "along b": 2.26}, "birefringence_at_long_wavelengths": 0.023, "birefringence_at_589_nm": 0.019, "abbe_number": 15, "onset_of_direct_absorption_at_1_per_μm_eV": 3.45, "onset_above_band_gap_eV": 0.23, "onset_of_direct_absorption_at_10_per_μm_eV": 4.14, "direct_absorption_at_589_nm_per_μm": 0, "efficiency_of_an_ideal_solar_cell_0.5_μm_thick_by_direct_absorption_percent": 1.5}, "ground_state": {"method": "r²SCAN+rVV10", "program": "dft", "energy_above_hull_meV_per_atom": 48, "magnetic_order": "none"}, "notes_on_the_results": {"notes": ["Every transition is moved up by 0.87 eV, which makes the least direct gap 3.28 eV, as in HSE06. The band gap in HSE06 is 3.22 eV, and without phonons nothing is absorbed between the two.", "The transition across r²SCAN+rVV10's least direct gap, at Γ, is weak: its Kane energy 2|p|²/m is 0.15 eV, as a mean over polarisations. The first transition at that point whose mean Kane energy is 1 eV or more lies 0.67 eV higher.", "Some polarisation reaches 1 per μm at 3.38 eV, and at 3.57 eV all of them do, a spread of 0.19 eV. The first polarisation lies along b and the last perpendicular to the bc plane, 90° apart.", "Up to 10 eV, the mean ε₂, smoothed by 0.1 eV, has peaks of 7.2 at 5.0 eV and 6.5 at 8.0 eV.", "The remaining notes are on the crystal's structure and ground state.", "Another structure of this formula, one from our own calculations in space group I-4m2, lies 45 meV per atom below the crystal."]}, "run_times": {"this_property": ["HSE06 single point with band energies (10 atoms, 36 k-points, bands at 8 k-points): 24 s on 16 vCPUs (Intel Xeon).", "r²SCAN+rVV10 single point with independent-particle optics (10 atoms, 72 k-points, 36-point k-mesh for the optics, 117 bands, k·p interpolation between the k-points): 95 s on 4 vCPUs (Intel Xeon).", "r²SCAN+rVV10 single point with independent-particle optics (10 atoms, 72 k-points, 1 k-point for the optics, 18 empty bands): 39 s on 4 vCPUs (Intel Xeon).", "Together these used 15 vCPU-minutes."]}}